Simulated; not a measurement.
{"formula": "Sb5O7I", "space_group": "P2_1/c", "property": "relaxed structure and ground state", "method": {"name": "SCAN", "program": "VASP 6.6.1", "in_general": "The crystal is relaxed with density functional theory in VASP, a plane-wave PAW code, using SCAN, a meta-GGA functional, with spin. DFT starts from a learned potential's guess (PET-MAD or PET-OMat) where that lies near the starting structure, and from the starting structure too where the guess goes far. A few collinear magnetic orders are tried wherever a moment survives, and the relaxation keeps the starting symmetry unless such an order lowers it. All this is at 0 K, for perfectly ordered crystals, without zero-point energy, spin–orbit coupling, a Hubbard U or long-range dispersion forces. VASP gives the energies, forces and stresses, and our own optimiser moves the atoms and the cell, with the stress corrected for the finite cutoff.", "caveats": ["Spin–orbit coupling, which is left out, may narrow this gap. In our tests on 207 iodides, pooled over methods from PBE and r²SCAN to hybrids and G₀W₀, it took 0.2 eV off the gap in the median, and up to 0.5."]}, "values": {"volume_Å3_per_atom": 19.68, "density_g_per_cm3": 5.5, "formation_energy_eV_per_atom": -1.224, "band_gap_eV": 2.96, "least_direct_gap_eV": 2.96, "magnetic_order": "none"}, "structure": {"cell": {"a": 6.844, "b": 12.834, "c": 13.596, "beta": 121.02}, "sites": [["Sb", "4e", 0.0446, 0.2357, 0.0968], ["Sb", "4e", 0.3288, 0.2412, 0.4356], ["Sb", "4e", 0.3239, 0.5554, 0.079], ["Sb", "4e", 0.3296, 0.5512, 0.5718], ["Sb", "4e", 0.3471, 0.7443, 0.2584], ["O", "4e", 0.0201, 0.6129, 0.5015], ["O", "4e", 0.098, 0.6721, 0.0389], ["O", "4e", 0.339, 0.2496, 0.5884], ["O", "4e", 0.3993, 0.6685, 0.496], ["O", "4e", 0.4527, 0.6324, 0.7145], ["O", "4e", 0.4749, 0.6185, 0.0023], ["O", "4e", 0.4834, 0.1428, 0.281], ["I", "4e", 0.0392, 0.0045, 0.7431]], "relaxed_in": "SCAN", "starting_structure": "a measured one from the Crystallography Open Database", "before_relaxation": {"space_group": "P2_1/c", "cell": {"a": 6.772, "b": 12.726, "c": 13.392, "beta": 120.1}, "sites": [["Sb", "4e", 0.0404, 0.2379, 0.0939], ["Sb", "4e", 0.3243, 0.2419, 0.4316], ["Sb", "4e", 0.3278, 0.5523, 0.0819], ["Sb", "4e", 0.3326, 0.5504, 0.5758], ["Sb", "4e", 0.3494, 0.7447, 0.2619], ["O", "4e", 0.0258, 0.6164, 0.5074], ["O", "4e", 0.0916, 0.6661, 0.0389], ["O", "4e", 0.3351, 0.2486, 0.5853], ["O", "4e", 0.4076, 0.6659, 0.4989], ["O", "4e", 0.4617, 0.6346, 0.7175], ["O", "4e", 0.4736, 0.62, 0.0048], ["O", "4e", 0.4847, 0.141, 0.2787], ["I", "4e", 0.0305, 0.0048, 0.746]]}}, "measured": ["Measured at an unlisted temperature: a = 6.772 Å, b = 12.726 Å, c = 13.392 Å and β = 120.10° (Krämer, Acta Crystallographica B 31, 234, 1975; COD 2106366). The relaxed volume is 2.5% larger. In the measured cell, the relaxed fractional coordinates put every atom within 0.09 Å of its measured place."], "notes_on_the_results": {"notes": ["Relaxed Sb₅O₇I: space group P2_1/c, 52 atoms in the primitive cell, 19.68 Å³ per atom, 5.50 g/cm³", "Neighbours: Sb1 and Sb5 have 4 O (3 at 1.96 to 2.09 and 1 at 2.73 to 2.76 Å) [SbO₃ trigonal pyramid; more O from 2.99 Å]. Sb2, Sb3 and Sb4 have 3 O at 1.96 to 2.05 Å [SbO₃ trigonal pyramid]. O1, O5, O6 and O7 have 2 Sb at 1.96 to 2.01 Å (116 to 134° apart). O2 and O4 have 3 Sb (2 at 1.97 to 2.02 and 1 at 2.73 to 2.76 Å, the nearest two 128 to 130° apart). O3 has 3 Sb (1 at 2.05, 1 at 2.08 and 1 at 2.09 Å). I has 4 O at 3.61 to 3.76 Å. The shortest Sb–Sb distance is 3.37 Å.", "The strongest bonds, judged by their lengths, form layers and single I atoms, and the shortest contact between those is O–O at 2.91 Å. That joins two of one kind of part, and not parts of different kinds.", "Formation energy: −1.224 eV per atom, from rhombohedral Sb (space group R-3m), O₂ molecules and solid I₂ (space group Cmce).", "Magnetism: no moments survive from a start with parallel spins.", "Band gap (SCAN): 2.96 eV, direct, at Γ. Spin–orbit coupling, which is left out, may narrow this gap. In our tests on 207 iodides, pooled over methods from PBE and r²SCAN to hybrids and G₀W₀, it took 0.2 eV off the gap in the median, and up to 0.5."]}, "run_times": {"this_calculation": ["The learned potential PET-MAD, first guess at the structure, which DFT may not use (52 atoms): 21 s on 4 vCPUs (AMD EPYC).", "VASP, SCAN single point (52 atoms, 6 k-points, spin-polarised, light settings): 16 min on 16 vCPUs (AMD EPYC).", "The learned potential PET-OMat, finite-difference Hessian to precondition DFT's relaxation, 4 runs (52 atoms): 20 to 26 s each on 4 vCPUs (AMD EPYC), summing to 88 s.", "VASP, SCAN relaxation, unconverged, 2 runs (52 atoms, 6 k-points, 26 steps): 3.8 to 5.3 h each on 16 vCPUs (AMD EPYC).", "VASP, SCAN relaxation (52 atoms, 6 k-points, 24 steps): 5.0 h on 16 vCPUs (Intel Xeon).", "VASP, SCAN relaxation (52 atoms, 24 k-points, 14 steps): 3.5 h on 32 vCPUs (Intel Xeon).", "VASP, SCAN single point with band energies (52 atoms, 12 k-points, bands at 76 k-points): 4.6 h on 16 vCPUs (Intel Xeon).", "Together these used 414 vCPU-hours."]}}